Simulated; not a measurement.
{"formula": "Sr2CrPuO6", "space_group": "P-1", "property": "refractive index and optical absorption", "method": {"name": "r²SCAN+U by independent particles, moved to HSE06's gap, without excitons, local fields, phonons or spin–orbit coupling", "program": "dft", "known_error": "We have no test on magnets, and in our tests on 54 other crystals with direct gaps over 1.2 eV, it missed the refractive index measured below the gap by 3% on average."}, "notes": ["Spin–orbit coupling, which is left out, splits a partly filled f shell, and may change the gap and this spectrum markedly.", "The onsets share the error of HSE06's gap. We have no test on such magnets, and in our tests on four magnetic dioxides of actinides HSE06 missed the measured gap by 0.3 eV on average.", "The remaining notes are on the crystal's structure and ground state.", "A partly filled 5f shell has several states in r²SCAN, and a calculation can end in one that is up to 0.1 eV per atom above the lowest, with another gap and another ranking of the magnetic orders. An order of the 5f electrons can distort a crystal far more here than it really does: in our tests it strained a cubic one by 3.5%.", "r²SCAN puts the filled 5f levels of plutonium too high and the empty ones too low, so the real gap may be much wider than r²SCAN's, as it was by 1.5 to 2 eV in our tests of three dioxides.", "r²SCAN+U can choose the wrong magnetic order, or give one to a crystal that really has none."], "caution": "Some of these results are doubtful; see the notes after them.", "structure": {"cell": {"a": 5.673, "b": 5.687, "c": 5.739, "alpha": 119.19, "beta": 119.56, "gamma": 90.1}, "sites": [["Sr", "2i", 0.2474, 0.7579, 0.5021], ["Cr", "1a", 0, 0, 0], ["Pu", "1e", 0.5, 0.5, 0], ["O", "2i", 0.211, 0.311, 0.0372], ["O", "2i", 0.2178, 0.2171, 0.4808], ["O", "2i", 0.294, 0.8089, 0.0015]], "relaxed_in": "r²SCAN+U (U = 1 eV on Cr)", "starting_structure": "a calculated one from the Alexandria database"}, "values": {"refractive_index_at_long_wavelengths": 2.23, "electronic_permittivity": 4.99, "refractive_index_at_589_nm": 2.39, "refractive_index_at_589_nm_by_polarisation": {"perpendicular to the ab plane": 2.2, "at 16° from a": 2.48, "at 16° from b": 2.49}, "birefringence_at_long_wavelengths": 0.16, "birefringence_at_589_nm": 0.29, "abbe_number": null, "onset_of_direct_absorption_at_1_per_μm_eV": 2.65, "onset_above_band_gap_eV": 0.13, "onset_of_direct_absorption_at_10_per_μm_eV": 2.8, "direct_absorption_at_589_nm_per_μm": 0, "efficiency_of_an_ideal_solar_cell_0.5_μm_thick_by_direct_absorption_percent": 9.6}, "ground_state": {"method": "r²SCAN+U", "program": "dft", "energy_above_hull_meV_per_atom": 5, "magnetic_order": "antiferromagnetic"}, "notes_on_the_results": {"notes": ["Every transition is moved up by 1.34 eV, which makes the least direct gap 2.52 eV, as in HSE06. That is also its band gap.", "The transition across r²SCAN+U's least direct gap is forbidden or nearly so: its Kane energy 2|p|²/m is under 0.01 eV. The first transition at that point whose mean Kane energy is 1 eV or more lies 2.73 eV higher.", "Some polarisation reaches 1 per μm at 2.60 eV, and at 3.23 eV all of them do, a spread of 0.63 eV. The first polarisation lies at 30° from b and the last perpendicular to the ab plane, 90° apart.", "Up to 10 eV, the mean ε₂, smoothed by 0.1 eV, has peaks of 4.1 at 3.2 eV, 4.8 at 6.0 eV and 5.1 at 7.9 eV.", "The mean index rises by 0.2331 from 656 to 486 nm, for an Abbe number of 6.0, which doesn't count, since the crystal absorbs at or near those wavelengths.", "Sunlight (AM1.5G) offers 6.0 mA/cm² above the band gap of 2.52 eV, of which a film 500 nm thick on a mirror, with no reflection at its front, absorbs 4.7. With only the radiative loss of a perfect absorber with that gap, a film's efficiency would be 9.6%. That is as uncertain as the absorption near the edge.", "The shift exceeds the gap that it corrects, so the strength of the absorption near the edge is uncertain. Where that absorption is strong, the index is uncertain too, even at long wavelengths. In a magnet one shift for all transitions is crude, and those within an ion's own shell, which colour many such crystals, are missing. With Pu, spin–orbit coupling could lower the edge by anything from almost nothing to about 1.2 eV, and no value from this spectrum is corrected for that. If p, d or f levels of Pu form a band edge, spin–orbit coupling mixes them, which can brighten a weak or forbidden transition, though not one that parity forbids, and can shrink the spread between polarisations. r²SCAN+U misplaces the f levels of Pu, so the transitions from or to them are unreliable.", "The remaining notes are on the crystal's structure and ground state.", "The crystal's relaxation began in space group C2/m with 10 atoms in the primitive cell, and didn't keep that symmetry.", "The ground state's moments on plutonium are the spins alone, without the orbital moments that spin–orbit coupling brings. The real moments on plutonium, and their order, may be quite different, or they may vanish."]}, "run_times": {"this_property": ["HSE06 single point with band energies, 2 runs (20 atoms, 24 k-points, bands at 5 k-points, spin-polarised): 8.9 to 11 min each on 16 vCPUs (Intel Xeon).", "PBEsol+U single point, 2 runs (20 atoms, 12 k-points, spin-polarised): 34 to 35 s each on 4 vCPUs (Intel Xeon).", "PBEsol+U search for the lowest filling of the orbitals (20 atoms, 12 k-points, spin-polarised, light settings): 5.0 min on 4 vCPUs (Intel Xeon).", "r²SCAN+U single point with independent-particle optics, 2 runs (20 atoms, 192 k-points, spin-polarised): 8.2 min (1 k-point for the optics, 80 empty bands) and 63 min (113 empty bands, k·p interpolation between the k-points) on 16 vCPUs (Intel Xeon).", "Together these used 25 vCPU-hours."]}}